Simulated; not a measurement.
{"formula": "BaGe2O5", "space_group": "Cmce", "property": "point defect", "of": {"defect": "Sb on Ge's site", "site": ["Ge", "8f", 0, 0.1721, 0.8176]}, "method": {"name": "HSE06 supercell at one k-point, with the atoms held where r²SCAN left them after a search in PBEsol, and corrected for its size", "program": "VASP 6.6.1, with our DFT code for the band gap and the permittivities, and pydefect 0.10.1 for the correction", "known_error": "Twenty donors' levels were 0.13 eV from measured ones on average, but the eight deeper than 0.1 eV were 0.3 off and the worst 1.2."}, "notes": ["Only the nearest neighbours are listed, so longer bonds may be left out.", "The remaining notes are on the crystal's structure and ground state.", "The measured crystal that matches it was made under high pressure, and may be only metastable at normal pressure.", "The gap in r²SCAN is typically 20 to 30% too narrow, by our tests."], "caution": "Some of these results are doubtful; see the notes after them.", "values": {"host_band_gap_eV": 3.91, "stable_charges": [1, 0], "further_charges_may_be_stable": true, "transition_levels": [{"charges": "+1/0", "above_valence_band_eV": null, "below_conduction_band_eV": null}]}, "structure": {"cell": {"a": 5.546, "b": 9.874, "c": 14.359}, "sites": [["Ba", "8f", 0, 0.1629, 0.0806], ["Ge", "8f", 0, -0.0041, 0.359], ["Ge", "8f", 0, 0.1721, 0.8176], ["O", "8e", 0.25, 0.2536, 0.25], ["O", "8f", 0, -0.0055, 0.2386], ["O", "8f", 0, 0.1676, 0.3989], ["O", "16g", 0.2437, 0.0903, 0.9063]], "relaxed_in": "r²SCAN", "starting_structure": "a measured one from the Crystallography Open Database"}, "ground_state": {"method": "r²SCAN", "program": "our DFT code", "energy_above_hull_meV_per_atom": 29, "magnetic_order": "none"}, "notes_on_the_results": {"notes": ["Charges from +1 to −1 were calculated, in a supercell of 96 atoms whose images lie 9.7 Å apart. There, at one mean-value k-point, away from Γ, VASP relaxed ten defect structures with PBEsol, and then, with r²SCAN, the best at each charge that the defect held. A relaxation stops, often at its first step in the second functional, once it is predicted to gain under 4 meV more in the first or 8 meV in the second, and that gain is counted. One that runs out of steps may have up to 50 meV left. The size correction (after Kumagai and Oba) uses a static permittivity of 11.1 to 14.9 by axis. Of two sites it is on the one that is lowest at a charge of +1, by 1.19 eV in PBEsol. Its other charges were started only there, and on another site its levels may differ.", "VASP then ran HSE06 on four of the defect's structures and on the perfect cell, with the atoms held. Those are the states that were stable in r²SCAN or might become so, and the hybrid hasn't tested any other charge. The valence-band top is the perfect cell's highest level, moved by r²SCAN's step from its k-point to the true top, and the gap of 3.9 eV is HSE06's by our DFT code.", "As the Fermi level rises through the gap, the defect's charge goes from +1 to 0. (+1/0) isn't settled: at a charge of 0, the study in r²SCAN, with self-interaction taken out, traps its electron, and the hybrid binds it less than that study does, and by under 0.6 eV if at all, on a structure from that study. Whatever that state's energy, the charges +1 and −1 cross 3.90 eV above the valence-band top and 0.00 eV below the conduction-band bottom, so the donor level is at least that deep. It isn't known whether the defect can turn negative.", "Counting from the valence-band top, the study from r²SCAN's energies, in the same gap, has (+1/0) at 3.57 eV. That study's energy at a charge of 0 isn't plain r²SCAN's, whose self-interaction tends to spread a carrier. The trapped electron's energy is taken from its orbital, as calculated in the same structure without that carrier. Not all of that study's levels are settled.", "At a charge of +1, it has 6 O at 1.93 to 2.05 Å, where Ge had 6 O at 1.83 to 2.02 Å.", "With self-interaction taken out, the study in r²SCAN traps an electron 0.34 eV from the conduction-band bottom, at a charge of 0. Methods can differ by half an eV or more on such a carrier, even on one structure.", "These further numbers aren't settled. A state at a charge of 0 isn't counted, since a carrier is bound less than in r²SCAN with its self-interaction taken out. If it is counted, then by HSE06's own states, at +1, 0 and −1, (+1/0) lies 0.21 eV inside the conduction band.", "No starting structure put a second electron into the first one's distortion, so a state with two may lie lower than any here, which would deepen its level or add one.", "HSE06 often makes so wide a gap too narrow, by a few tenths of an eV or, in the widest, by over 2 eV, so levels may lie further from one edge or both than is given, and one just inside the true gap may be missed."]}, "run_times": {"this_property": ["Our DFT code, r²SCAN single point (32 atoms, 32 k-points): 18 s on 4 vCPUs (AMD EPYC).", "Our DFT code, HSE06 single point (32 atoms, 32 k-points): 2.7 min on 16 vCPUs (AMD EPYC).", "Our DFT code, r²SCAN single point with band energies (32 atoms, 54 k-points, bands at 4 k-points): 33 s on 4 vCPUs (AMD EPYC).", "Our DFT code, r²SCAN DFPT Γ-point phonons, permittivity and Born charges with their ground state (32 atoms, 50 k-points, further k-points of its own for the field's response): 3.4 min on 16 vCPUs (AMD EPYC).", "pydefect, finite-size charge corrections, 17 runs: 2 to 4 s each on 4 vCPUs (AMD EPYC), summing to 40 s.", "Its runs, timed or not, include those on the perfect crystal, and the semilocal search for the defect's structures."]}}